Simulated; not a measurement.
{"formula": "Ca2InGaF8", "space_group": "P2/m", "property": "spin–orbit splittings at the band edges", "method": {"name": "r²SCAN with spin–orbit coupling", "program": "dft", "known_error": "In our tests on 11 semiconductors with no atom heavier than tellurium, r²SCAN's split-off energies were typically 5% under the measured ones (in Carrier and Wei, arXiv:cond-mat/0403409), while its gaps are usually too narrow, and its spin splittings have had only one test against measurement (Sakano et al., arXiv:1205.3005)."}, "notes": ["The bands, and so the gap, were made self-consistent with spin–orbit coupling, with no atom moved.", "The crystal has an inversion, which with time reversal keeps every level twofold, so no band's spins are split.", "Coordinates of k are in the reciprocal axes of the conventional cell.", "The remaining notes are on the crystal's structure and ground state.", "The gap of a halide in r²SCAN is typically 25 to 35% too narrow, by our tests."], "structure": {"cell": {"a": 4.979, "b": 7.312, "c": 5.076, "beta": 90.31}, "sites": [["Ca", "2i", 0, 0.2562, 0], ["In", "1g", 0.5, 0, 0.5], ["Ga", "1h", 0.5, 0.5, 0.5], ["F", "2m", 0.2212, 0, 0.889], ["F", "2n", 0.237, 0.5, 0.7874], ["F", "4o", 0.2972, 0.3188, 0.3261]], "relaxed_in": "r²SCAN", "starting_structure": "a calculated one from the Alexandria database"}, "values": {"r²SCAN_gap_without_the_coupling_eV": 2.69, "r²SCAN_gap_with_the_coupling_eV": 2.68, "valence_top_at": "near k = (0.33, 0.5, −0.46)", "conduction_bottom_at": "zone-boundary point k = (0.5, 0, 0)", "valence_spin_splitting_meV": 0, "valence_spin_splitting_coefficient_α_eV_Å": 0, "conduction_spin_splitting_meV": 0, "conduction_spin_splitting_coefficient_α_eV_Å": 0}, "ground_state": {"method": "r²SCAN", "program": "dft", "energy_above_hull_meV_per_atom": 103, "magnetic_order": "none"}, "notes_on_the_results": {"notes": ["Without the coupling, neither edge is a threefold level that lies clear of the other bands, so no split-off energy is given."]}, "run_times": {"this_property": ["r²SCAN+SOC single point with band energies (12 atoms, 60 k-points, with a search for the band edges over many further k-points): 16 s on 16 vCPUs (AMD EPYC)."]}}